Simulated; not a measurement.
{"property": "binding of a point defect to a dislocation", "host": "Ge", "host_structure": "diamond-cubic", "dislocation": "90° Shockley partial", "burgers_vector": "1/6⟨112⟩, 2.32 Å long", "line": "⟨110⟩", "glide_plane": "{111}", "form": "glide set, with the double-period reconstruction", "defect": "Te in place of Ge", "series": ["Substitutes for Ge, and its vacancy, at the 90° Shockley partial (double period) in Ge, by defect", "Te in place of Ge at the dislocations of Ge, by dislocation", "Substitutional Te at the 90° Shockley partial (double period) in diamond-cubic elements, by host"], "definition": "The defect's energy in the perfect crystal less that at its best place found at the core, each over the same cell without it, so that a positive value means attraction. The defect is defined by the atoms added and removed, and may take any shape. The main value has the Fermi level at the middle of each method's own gap, and on each side the charge that HSE06 makes stable there, among those found. The cores' own bands keep their filling.", "cell": "A periodic cell of 576 atoms, 16.1 Å long along the line, has two straight dislocations of opposite sign, joined by a ribbon of intrinsic stacking fault. Each lies 20 Å from the nearest other, and the cell was strained to cancel its mean stress, except along the line. One dislocation takes the defect.", "method": "Plane-wave PAW DFT in our DFT code, at 0 K, with no vibrations or spin–orbit coupling. Every run has a cutoff of 330 eV (the middle of its fade, and below the program's default for many elements), with our DFT code's larger frozen core for Ge, and Gaussian smearing of 0.01 eV. r²SCAN relaxed the structures, at its own lattice. The values in HSE06 and a dielectric-dependent r²SCAN hybrid (5.6% exact exchange, which is 1/ε∞ in r²SCAN) are single points on those. Each supercell's energy follows our DFT code's search for lower electronic states, magnetic ones included. The reference is a perfect supercell of 576 atoms with the same length along the line. Forces are under 0.02 eV/Å, at the k-point (¼, ¼, ¼). Charged cells have Kumagai and Oba's correction, with r²SCAN's static permittivity (a mean of 17.7), and the two cells are aligned by the potential at the atoms farthest from the cores. A charge counts only where our own test finds its carriers bound to the defect, and not spread through the cell or along a core. A carrier that only a hybrid's own relaxation would trap is missed.", "search": "At the core the learned potential PET-MAD made 79 relaxations, from unlike sites and from random leaps. At each charge of the main search another learned potential relaxed 59 starts. DFT relaxed 17 structures: the lowest of those and some sites picked for their strain or bonding, and at other charges its own lowest and some with a bond opened. The perfect crystal was searched likewise, with 6 in DFT.", "known_errors": "This kind of calculation missed its small check against measurements. In Si, r²SCAN binds neutral O 44% and neutral B 90% more strongly than measured, and neutral Au 53% more weakly, though measurements average over sites. A weaker check of sites, mostly against images of nitride alloys, passed with 9 of 10: in eight cases in GaN, AlN and diamond (four from one experiment) r²SCAN puts the solute on the observed side of the core, as its size alone would, and in GaN it picks the dislocation that gathers more Al, but not the one that gathers more Mg. Binding energies in other hosts, and the charge levels, are unchecked. In 15 repeats, a cell with 1.8 times the atoms changed r²SCAN's binding by 0.025 eV (3%) on average, and by up to 0.08 eV (20%) for a charged dopant in GaAs. In 5, a longer line changed it by 0.016 eV (1%) on average. In 29 random cases, two searches from different seeds, one twice as wide and neither with exchanges of atoms, gave main values within 0.05 eV in 25. For a vacancy and an interstitial in SiC they differed by 0.6 and 0.7 eV (19 and 66%). In 6 cases the energy at some charge differed by over 0.1 eV, so the other charges and the levels are less sure. On 67 bindings in 14 semiconductors, r²SCAN in VASP differed by 0.024 eV (2%) on average, and at most by 0.18 eV (43%), for Cu in InP. That leaves out five in which VASP ended in another spin state, and those in which it gave no value. In 58 tests of r²SCAN, PBEsol and RPBE on small cells, these settings gave forces within 0.5% of those at 600 eV with the default cores.", "doubts": ["Some of these results are doubtful; see the notes after them."], "charge": {"at_the_core": 1, "in_the_perfect_crystal": 2}, "binding_energy_eV": {"r²SCAN": 0.79, "HSE06": 0.74, "dielectric-dependent r²SCAN hybrid": 0.8}, "agreement": "All find attraction. They span 0.06 eV, or 8% of their mean size.", "by_charge": {"+2": {"r²SCAN at the core": "4 Ge at 2.67–2.85 Å, 0.0 μB, and metastable, as freeing carriers to a band gains 0.07 eV", "r²SCAN in the perfect crystal": "4 Ge at 2.72 Å, 0.0 μB"}, "+1": {"r²SCAN at the core": "4 Ge at 2.67–2.83 Å, 1.0 μB", "r²SCAN in the perfect crystal": "4 Ge at 2.74 Å, 1.0 μB", "binding_eV": {"r²SCAN": 0.94, "HSE06": 0.95}}, "0": {"r²SCAN at the core": "4 Ge at 2.67–2.77 Å, 0.0 μB", "r²SCAN in the perfect crystal": "4 Ge at 2.63–3.16 Å, 0.0 μB, and metastable, as freeing carriers to a band gains 0.42 eV"}, "−2": {"r²SCAN at the core": "leaves electrons in a band", "r²SCAN in the perfect crystal": "not calculated"}}, "charge_levels": {"about": "Transitions between the charges that count, in eV above the perfect crystal's valence edge, so with no shallow, hydrogen-like ones. HSE06 has only the charges that r²SCAN makes stable in or near its gap, at the core or in the crystal. The core's are given only within the window in which the clean core stays neutral, as judged by the clean array's bands and by opening a bond to trap two carriers.", "r²SCAN": {"crystal's_gap": 0.34, "in_the_perfect_crystal": {"+2/+1": 0.32}, "window": [0.02, 0.24], "at_the_core": {"+1/0": 0.2}, "binding_eV_with_the_Fermi_level_at_the_window's_ends": [0.64, 0.89]}, "HSE06": {"crystal's_gap": 0.77, "in_the_perfect_crystal": {"+2/+1": 0.6}, "window": [0.04, 0.61], "at_the_core": {"+2/+1": 0.1, "+1/0": 0.4}, "binding_eV_with_the_Fermi_level_at_the_window's_ends": [0.46, 1.17]}}, "by_place": {"about": "r²SCAN's binding at each unlike place that it relaxed, with the charge 0 there and in the perfect crystal. It leaves out 2 where the defect didn't hold that charge or the other dislocation changed, which may be lower.", "columns": ["x from the core's middle (Å)", "y", "the clean site's volume (% over the crystal's)", "nearest atoms", "binding (eV)"], "rows": [[2.8, -0.5, 3.1, "4 Ge at 2.67–2.77 Å", 1.5], [2.9, -0.5, 3.1, "3 Ge at 2.67–2.68 Å", 1.5], [-2.5, -0.5, 4.0, "4 Ge at 2.68–2.77 Å", 1.47], [0.5, -0.7, 1.5, "3 Ge at 2.62–2.71 Å", 1.44], [0.5, -0.7, 0.6, "4 Ge at 2.61–3.04 Å", 1.22], [-0.9, 0.4, 2.5, "4 Ge at 2.65–2.81 Å", 1.12], [2.5, 3.6, 7.2, "4 Ge at 2.71–2.99 Å", 1.1]]}, "structures_in_r²SCAN": {"about": "Of the main states. Atoms are given in Å from the guest, with z along the line, and at the core y normal to {111}. The crystal's nearest neighbours are 2.46 Å apart. A Löwdin charge depends on its basis, and suits only a comparison of the two places.", "clean_core": {"period_ang": 8.03, "in_8.03_ang_of_line": {"rings_of_3_4_5_or_7_atoms": {"5": 4, "7": 8}, "atoms_without_their_four_usual_neighbours": {}}, "shortest_and_longest_bonds_ang": {"Ge–Ge": [2.4, 2.58]}, "least_and_greatest_bond_angle_deg": [94, 134]}, "at_the_core": {"ang_from_the_core's_middle": 2.9, "side": "the extra half-plane's (compressed)", "clean_site's_Voronoi_volume_percent_over_the_crystal's": 3.1, "clean_site's_neighbours": {"Ge": 4}, "electron's_potential_energy_at_the_clean_site_over_the_far_atoms'_eV": 0.1, "nearest_atoms": "4 Ge at 2.67–2.83 Å", "ang_off_its_site": 0.26, "host_atoms_that_moved_over_0.3_bonds": 0, "Lowdin_charge_e": 0.33, "moment_added_to_the_cell_muB": 1.0, "guest's_Hirshfeld_moment_muB": 0.08, "charge_correction_eV": 0.04, "atoms": ["Te 0.00 0.00 0.00", "Ge 1.44 0.95 -2.03", "Ge 0.57 -2.62 0.15", "Ge 1.46 0.94 2.21", "Ge -2.43 -0.19 -1.43", "Ge -3.54 0.85 0.50", "Ge -1.73 -3.34 0.27", "Ge 0.23 0.05 -3.94", "Ge 0.91 3.39 -1.85", "Ge -0.42 4.02 0.18", "Ge 0.93 3.37 2.17", "Ge 1.72 -3.27 -1.91", "Ge 0.33 0.07 4.15", "Ge 3.73 0.06 -1.85", "Ge -2.77 -2.56 -1.78", "Ge -2.05 0.92 -3.59", "Ge 1.74 -3.23 2.21", "Ge 3.76 0.07 2.17", "Ge -2.89 3.26 0.23", "Ge -3.36 -0.14 2.82"]}, "in_the_perfect_crystal": {"nearest_atoms": "4 Ge at 2.72 Å", "ang_off_its_site": 0.0, "host_atoms_that_moved_over_0.3_bonds": 0, "Lowdin_charge_e": 0.38, "moment_added_to_the_cell_muB": 0.0, "charge_correction_eV": 0.17, "atoms": ["Te 0.00 0.00 0.00", "Ge 1.28 -0.91 2.22", "Ge 1.28 -0.91 -2.22", "Ge 0.00 2.72 0.00", "Ge -2.56 -0.91 0.00", "Ge -0.03 0.02 -4.07", "Ge -0.03 0.02 4.07", "Ge 1.16 -3.35 2.01", "Ge 1.16 -3.35 -2.01", "Ge 3.55 0.02 -2.01", "Ge 3.55 0.02 2.01", "Ge -3.52 0.02 -2.06", "Ge -1.19 3.31 -2.06", "Ge -3.52 0.02 2.06", "Ge -1.19 3.31 2.06", "Ge -2.33 -3.35 0.00", "Ge 2.38 3.31 0.00"]}}, "notes_on_the_results": {"doubts": ["Our DFT code warned of gap_may_close in HSE06 and the dielectric-dependent r²SCAN hybrid."]}, "run_times": ["r²SCAN relaxation of the host alone in the dipole's cell, with a search for lower electronic states, in our DFT code (576 atoms): 376 s on 32 vCPUs (AMD EPYC).", "a search of a defect's sites and shapes, with the learned potential PET-MAD, 2 runs (576 atoms): 236 to 273 s each on 16 vCPUs (AMD EPYC).", "r²SCAN relaxation of the defect in the dipole's cell, with a search for lower electronic states, in our DFT code, 17 runs (576 atoms): 31 to 176 s each on one H100.", "relaxations with a learned potential, and not DFT, 8 runs (576 atoms): 2 to 14 s each on one shared H100.", "HSE06 single point of the defect in the dipole's cell, with a search for lower electronic states, in our DFT code, 3 runs (576 atoms): 57 to 59 s each on one H100.", "HSE06 single point of the host alone in the dipole's cell, with a search for lower electronic states, in our DFT code (576 atoms): 48 s on one H200.", "r²SCAN relaxation of carriers that the clean core traps, in the dipole's cell, with a search for lower electronic states, in our DFT code, 2 runs (576 atoms): 417 to 443 s each on 32 vCPUs (AMD EPYC).", "dielectric-dependent r²SCAN hybrid single point of the defect in the dipole's cell, with a search for lower electronic states, in our DFT code (576 atoms): 71 s on one H100.", "dielectric-dependent r²SCAN hybrid single point of the host alone in the dipole's cell, with a search for lower electronic states, in our DFT code (576 atoms): 61 s on one H200.", "r²SCAN relaxation of the host alone in the perfect supercell, with a search for lower electronic states, in our DFT code (576 atoms): 359 s on 32 vCPUs (AMD EPYC).", "r²SCAN relaxation of the defect in the perfect supercell, with a search for lower electronic states, in our DFT code, 6 runs (576 atoms): 31 to 73 s each on one H100.", "HSE06 single point of the defect in the perfect supercell, with a search for lower electronic states, in our DFT code, 2 runs (576 atoms): 55 to 61 s each on one H100.", "HSE06 single point of the host alone in the perfect supercell, with a search for lower electronic states, in our DFT code (576 atoms): 46 s on one H200.", "dielectric-dependent r²SCAN hybrid single point of the defect in the perfect supercell, with a search for lower electronic states, in our DFT code (576 atoms): 70 s on one H100.", "dielectric-dependent r²SCAN hybrid single point of the host alone in the perfect supercell, with a search for lower electronic states, in our DFT code (576 atoms): 62 s on one H200."]}